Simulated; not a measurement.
{"formula": "CaTcIrSi2", "space_group": "I-4m2", "property": "orbital make-up of the electronic states", "method": {"name": "r²SCAN, with Löwdin's projections of the states", "program": "our DFT code", "known_error": "In our tests on 61 crystals, our DFT code and VASP agreed within 0.05 eV on a centre and 1 point on a share nine times in ten, but another choice of orbitals often changes a share by 10 to 60% of itself, and typically moves a centre by 0.1 eV, or by 0.3 for an early metal's d and 0.7 for a metal's p."}, "notes": ["Our DFT code projects the states on free atoms' orbitals, made orthogonal by Löwdin's method, and our own script averages over energy, so counts and shares are approximate.", "A shell's centre is the mean energy of the middle 80% of its filled states, over all its element's atoms, and its marks are the means around their 10% and 90% points. Its count includes its share of the bonds, so a formally empty shell has one too.", "Energies are from the Fermi level, and states are counted down to −12 eV, or −17 for Si 3p. A shell may have gaps between its marks, so its centre is a mean and needn't be a level. Weight in a distant band can pull a mark far out, and the centre too.", "Densities of states are of both spins, and are converged to about 5%, except beside narrow peaks and in dips. Those at the Fermi level are averaged over about 0.1 eV, so beside a steep edge they take in its tail.", "The rest of the states lies in shells that aren't named, such as most elements' outer s, or in no orbital, as between the atoms. Most metals' empty p shells aren't projected on, so their neighbours' counts and shares take in part of that weight.", "The empty d shell of Ca is projected on for the shares, and not for the counts.", "The d shell of Ca is wide enough to take in part of the neighbours' states, so its weight at the Fermi level can be too high.", "These states are calculated without spin–orbit coupling, which would split Ir 5d."], "structure": {"cell": {"a": 4.204, "c": 9.694}, "sites": [["Ca", "2a", 0, 0, 0], ["Tc", "2c", 0, 0.5, 0.25], ["Ir", "2d", 0, 0.5, 0.75], ["Si", "4e", 0, 0, 0.3669]], "relaxed_in": "r²SCAN", "starting_structure": "a calculated one from the Alexandria database"}, "values": {"filled_shells": {"Tc 4d": {"electrons_per_atom": 6.6, "centre_eV": -2.05, "lower_mark_eV": -5.1, "upper_mark_eV": -0.5}, "Ir 5d": {"electrons_per_atom": 8.2, "centre_eV": -3.17, "lower_mark_eV": -5.4, "upper_mark_eV": -1.1}, "Si 3p": {"electrons_per_atom": 3.0, "centre_eV": -3.64, "lower_mark_eV": -6.2, "upper_mark_eV": -1.4}}, "states_at_the_fermi_level_per_eV_per_atom": 0.3, "mean_states_per_eV_per_atom_in_ranges_from_the_fermi_level": {"−1.5 to 0 eV": 0.69, "−0.3 to 0 eV": 0.34, "0 to 0.3 eV": 0.38, "0 to 1.5 eV": 0.36}, "shares_at_the_fermi_level_percent": {"Tc 4d": 44, "Si 3p": 18, "Ir 5d": 17, "Ca 3d": 10, "the rest": 11}, "states_at_the_fermi_level_per_eV_per_atom_of_its_element": {"Ca 3d": 0.15, "Tc 4d": 0.67, "Ir 5d": 0.26, "Si 3p": 0.14}}, "ground_state": {"method": "r²SCAN", "program": "our DFT code", "energy_above_hull_meV_per_atom": 0, "magnetic_order": "none"}, "notes_on_the_results": {"notes": ["Within 1.5 eV of the Fermi level the density of states, per eV and atom and averaged over about 0.1 eV, is highest (0.95) at −1.25 eV. Within 1.5 eV of the Fermi level it is lowest (0.26) at the upper end of that range."]}, "run_times": {"this_property": ["Our DFT code, r²SCAN single point with density of states, 2 runs (5 atoms, 9×9×9 k-mesh, 17×17×17 k-mesh for the density of states): 78 to 79 s each on 4 vCPUs (Intel Xeon).", "Of these, the runs added for the analysis of the shells (methods run: r²SCAN) used 5.2 vCPU-minutes.", "Of these, the runs added for the analysis of the Fermi level (methods run: r²SCAN) used 5.3 vCPU-minutes.", "A calculation may also rest on runs that weren't added for it."]}}